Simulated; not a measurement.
{"formula": "Zn2TaN3", "space_group": "Cmc2_1", "property": "point defect", "of": {"defect": "W on Ta's site"}, "method": {"name": "DD-RSH-CAM supercell at one k-point, with the atoms held where r²SCAN left them after a search in PBEsol, and corrected for its size", "program": "VASP 6.6.1, with our DFT code for the band gap and the permittivities, and pydefect 0.10.1 for the correction", "known_error": "Seventeen donors' levels were 0.19 eV from measured ones on average, but the six deeper than 0.1 eV were 0.4 off and the worst 1.7."}, "notes": ["Charges from +1 to −1 were calculated, in a supercell of 72 atoms whose images lie 9.8 Å apart. There, at one mean-value k-point, away from Γ, VASP relaxed nine defect structures with PBEsol, and then, with r²SCAN, the best at each charge that the defect held. A relaxation stops, often at its first step in the second functional, once it is predicted to gain under 4 meV more in the first or 8 meV in the second, and that gain is counted. One that runs out of steps may have up to 50 meV left. The size correction (after Kumagai and Oba) uses a static permittivity of 11.3 to 12.6 by axis.", "Where W has a partly filled d or f shell, its levels are less sure, since its structures and spins are r²SCAN's, and a hybrid too can misplace such a shell.", "Only the nearest neighbours are listed, so longer bonds may be left out.", "The remaining notes are on the crystal's structure and ground state.", "The gap in r²SCAN is typically 20 to 30% too narrow, by our tests."], "structure": {"cell": {"a": 9.798, "b": 5.733, "c": 5.376}, "sites": [["Zn", "8b", 0.1721, 0.1616, 0], ["Ta", "4a", 0, 0.3298, 0.4902], ["N", "4a", 0, 0.3462, 0.8588], ["N", "8b", 0.1596, 0.1699, 0.3776]], "relaxed_in": "r²SCAN", "starting_structure": "a calculated one from the Materials Project"}, "values": {"host_band_gap_eV": 4.05, "stable_charges": [1, 0, -1], "transition_levels": [{"charges": "+1/0", "above_valence_band_eV": 3.06, "below_conduction_band_eV": 0.98}, {"charges": "0/-1", "above_valence_band_eV": 3.44, "below_conduction_band_eV": 0.61}]}, "ground_state": {"method": "r²SCAN", "program": "our DFT code", "energy_above_hull_meV_per_atom": 0, "magnetic_order": "none"}, "notes_on_the_results": {"notes": ["VASP then ran DD-RSH-CAM on four of the defect's structures and on the perfect cell, with the atoms held. Those are the states that were stable in r²SCAN or might become so, and the hybrid hasn't tested any other charge. The valence-band top is the perfect cell's highest level, moved by r²SCAN's step from its k-point to the true top, and the gap of 4.0 eV is DD-RSH-CAM's by our DFT code. These values leave out spin–orbit coupling, which narrows the ground state's gap by 0.04 eV. DD-RSH-CAM's share of exact exchange falls from 100% at short range to 16% at long range, which is the inverse of the crystal's electronic permittivity, and is half way between at 0.3 Å. Where a band edge is made of d levels whose shell isn't full, DD-RSH-CAM's gap can be far too wide: by 1 to 3 eV in the monoxides from MnO to NiO (Liu et al., 2020, J. Phys.: Condens. Matter 32, 015502). In our tests it is 0.7 eV too wide in TiO₂, whose shell is empty, and in LiCoO₂, whose cobalt has no moment, it is 6.5 eV where HSE06 gives 4.2.", "As the Fermi level rises through the gap, the defect's charge goes from +1 to 0, then −1. (+1/0) lies 3.06 eV above the valence-band top and 0.98 eV below the conduction-band bottom. (0/−1) lies 3.44 eV above the valence-band top and 0.61 eV below the conduction-band bottom.", "Counting from the valence-band top, the study from r²SCAN's energies, in HSE06's gap of 3.5 eV, has (+1/0) at 2.71 eV; (0/−1) unsettled at 3.15 eV. That puts (+1/0) 0.78 eV below HSE06's conduction-band bottom. That study's energy at a charge of 0 isn't plain r²SCAN's, whose self-interaction tends to spread a carrier. The trapped electron's energy is taken from its orbital, as calculated in the same structure without that carrier.", "At a charge of +1, it has 4 N at 1.85 to 1.92 Å, where Ta had 4 N at 1.91 to 1.99 Å. At a charge of 0, with one unpaired electron and 70% of the atoms' spin on one W, it has 4 N at 1.86 to 2.01 Å, where Ta had 4 N at 1.91 to 1.99 Å. At a charge of −1, it has 4 N at 1.86 to 2.11 Å, where Ta had 4 N at 1.91 to 1.99 Å, and lies 0.3 Å off the site.", "With self-interaction taken out, the study in r²SCAN traps an electron 0.78 eV from the conduction-band bottom, at a charge of 0. Methods can differ by half an eV or more on such a carrier, even on one structure."]}, "run_times": {"this_property": ["Our DFT code, r²SCAN DFPT permittivity and Born charges with their ground state (12 atoms, 90 k-points, further k-points of its own for the field's response): 26 s on 4 vCPUs (Intel Xeon 6975P-C).", "Our DFT code, RPA@r²SCAN dielectric matrix at one q-point with its ground state (12 atoms, 4 k-points, 630 empty bands, 150 eV screening cutoff): 5 s on 16 vCPUs (AMD EPYC).", "Our DFT code, DD-RSH-CAM single point (12 atoms, 64 k-points): 23 s on 16 vCPUs (AMD EPYC).", "Our DFT code, DD-RSH-CAM's screened stand-in single point with band energies (12 atoms, 64 k-points, bands at 2 k-points): 57 s on 16 vCPUs (AMD EPYC).", "Our DFT code, r²SCAN single point (12 atoms, 72 k-points): 10 s on 4 vCPUs (AMD EPYC).", "Our DFT code, HSE06 single point with band energies (12 atoms, 64 k-points, bands at 2 k-points): 38 s on 16 vCPUs (AMD EPYC).", "Our DFT code, r²SCAN single point with band energies (12 atoms, 126 k-points, bands at 4 k-points): 13 s on 4 vCPUs (AMD EPYC).", "Our DFT code, r²SCAN DFPT Γ-point phonons, permittivity and Born charges with their ground state (12 atoms, 90 k-points, further k-points of its own for the field's response): 39 s on 16 vCPUs (Intel Xeon).", "pydefect, finite-size charge corrections, 16 runs: 2 to 4 s each on 4 vCPUs (AMD EPYC), summing to 47 s.", "Its runs, timed or not, include those on the perfect crystal, and the semilocal search for the defect's structures."]}}